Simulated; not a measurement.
{"formula": "Cd2SnSiP4", "space_group": "I-4", "property": "doping limits", "method": {"name": "r²SCAN supercells of the charged native defects, at one k-point, corrected for their size, and set against HSE06's band edges", "program": "VASP 6.6.1, with our DFT code for the band edges and the permittivity, and pydefect 0.10.1 for the correction", "known_error": "Where two crystals' limits differed by 0.75 eV or more, the one with the lower value had reached the higher measured carrier density in 26 of 26 p-type pairs, mostly against three oxides, and 36 of 47 n-type ones, and in wide gaps the limits can be too hopeful by 0.7 eV or more."}, "notes": ["The limits are from vacancies of Cd, Sn, Si and P; the vacancy of a whole SiP₄ ion; interstitial Cd, Sn, Si and P; the antisites P on Cd, P on Si, P on Sn, Cd on P, Si on Cd, Sn on Cd, Cd on Si, Cd on Sn, Si on P, Sn on P and Sn on Si. Net charges are in brackets, with any spin. With its electrons paired, each is taken at its usual charges, or, if it has none, at growing charges of both signs, up to one that is too great for it, and beyond 4 only as far as its ions' full charges lead. Unpaired electrons are tried where one of those states has a level for them. A listed state needn't be the defect's stable one anywhere in the gap, and at a high charge may include carriers that the host traps beside it. No molecular ion was calculated as an interstitial. The supercell has 48 atoms, and its images lie 10.7 Å apart. There, at one mean-value k-point, away from Γ, VASP relaxed 95 defect structures with PBEsol, and then, with r²SCAN, each defect's best at each charge that it held. A relaxation stops, often at its first step in the second functional, once it is predicted to gain under 4 meV more in the first or 8 meV in the second, and that gain is counted. One that runs out of steps may have up to 50 meV left. The size correction (after Kumagai and Oba) uses a static permittivity of 12.7 to 13.0 by axis.", "A limit is the Fermi level at which the first of these native defects costs nothing, and says nothing of whether a dopant dissolves or is shallow.", "The remaining notes are on the crystal's structure and ground state.", "The gap in r²SCAN is typically 20 to 30% too narrow, by our tests."], "structure": {"cell": {"a": 5.81, "c": 11.054}, "sites": [["Cd", "2a", 0, 0, 0], ["Cd", "2c", 0, 0.5, 0.25], ["Sn", "2b", 0, 0, 0.5], ["Si", "2d", 0, 0.5, 0.75], ["P", "8g", 0.2231, 0.2709, 0.6338]], "relaxed_in": "r²SCAN", "starting_structure": "a calculated one, made by putting other elements into a structure from the Materials Project or the Crystallography Open Database and relaxing it with the learned potential PET-OMat"}, "values": {"host_band_gap_eV": 1.95, "p_type_limit_above_valence_band_eV": 0.3, "n_type_limit_below_conduction_band_eV": 0.23, "growth_for_these_limits": "the best for each doping"}, "ground_state": {"method": "r²SCAN", "program": "our DFT code", "energy_above_hull_meV_per_atom": 4, "magnetic_order": "none"}, "notes_on_the_results": {"notes": ["Aligned by the mean electrostatic potential, HSE06's valence-band top lies 0.27 eV below r²SCAN's, and its conduction-band bottom 0.11 eV above r²SCAN's, whose gap is 1.57 eV with the supercell's settings. These values leave out spin–orbit coupling, which hardly changes the ground state's gap. The chemical potentials are bounded by the crystal's competing phases, calculated in our DFT code with r²SCAN at 0 K. Any lower form of its own formula is ignored. These energies put the crystal 4 meV per atom above its competing phases of other formulas, which is within the functional's error, so it is taken as level with them, which narrows the chemical potentials' range or fixes them.", "p-type limit: 0.30 eV, counted from the valence-band top into the gap. With the Fermi level there, Sn on Cd (2+) costs nothing. By HSE06's edges that is too near the edge to tell whether p-type doping is hindered. This is with chemical potentials, counted from the elements at 0 K, of −0.07 eV for Cd, −0.10 eV for Sn, −0.55 eV for Si and −0.27 eV for P, in equilibrium with solid CdSiP₂ from the Materials Project, solid CdSnP₂ from the Materials Project, solid CdP₂ from the Materials Project and solid Cd₃P₂ from the Materials Project.", "In that growth, with the Fermi level at the valence-band top, the formation energies, in the order in which the donors would pin it, are −0.59 eV for Sn on Cd (2+), −0.05 eV for Si on Cd (2+), 0.00 eV for P on Si (+), 0.52 eV for interstitial Cd (2+), 0.35 eV for P on Sn (+), 1.51 eV for interstitial Si (4+), 1.17 eV for the P vacancy (3+), 0.79 eV for Cd on P (2+, spin 1/2), 1.24 eV for P on Cd (3+), 1.31 eV for Cd on P (3+), 1.55 eV for interstitial Si (3+, spin 1/2), 2.07 eV for interstitial Sn (4+), 1.08 eV for the P vacancy (2+, spin 1/2), 1.81 eV for interstitial P (3+), 2.01 eV for interstitial Sn (3+, spin 1/2), 0.69 eV for Sn on Cd (+, spin 1/2), 4.96 eV for the SiP₄ vacancy (7+, spin 1/2), 1.47 eV for P on Cd (2+, spin 1/2), 1.53 eV for interstitial P (2+, spin 1/2), 6.12 eV for the SiP₄ vacancy (8+), 1.81 eV for interstitial Si (2+), 2.00 eV for interstitial Sn (2+), 1.00 eV for the P vacancy (+), 1.07 eV for Cd on P (+), 1.18 eV for Si on Cd (+, spin 1/2), 1.75 eV for P on Cd (+), 1.76 eV for interstitial P (+), 2.17 eV for interstitial Cd (+, spin 1/2), 2.95 eV for interstitial Si (+, spin 1/2) and 3.19 eV for interstitial Sn (+, spin 1/2). Where a defect costs more at a greater charge, by these energies it never takes that charge with the Fermi level in the gap. Sn on Cd (2+) has 4 P at 2.54 Å, where Cd had 4 P at 2.56 Å.", "n-type limit: 0.23 eV, counted from the conduction-band bottom into the gap. With the Fermi level there, Cd on Sn (2−) costs nothing. By HSE06's edges that is too near the edge to tell whether n-type doping is hindered. This is with chemical potentials, counted from the elements at 0 K, of −0.56 eV for Cd, −0.06 eV for Sn, −0.50 eV for Si and −0.05 eV for P, in equilibrium with solid CdSiP₂ from the Materials Project, solid CdSnP₂ from the Materials Project, solid SnP from our own calculations and solid CdSnP₁₄ from the Materials Project. The limit depends on how stable solid SnP really is, for which only a predicted structure was used.", "In that growth, with the Fermi level at the conduction-band bottom, the formation energies, in the order in which the acceptors would pin it, are −0.46 eV for Cd on Sn (2−), −0.21 eV for the Cd vacancy (2−), −0.02 eV for Cd on Si (2−), 1.30 eV for the Sn vacancy (4−), 0.67 eV for Sn on Si (2−), 1.35 eV for the Si vacancy (4−), 1.55 eV for the Si vacancy (3−, spin 1/2), 1.57 eV for the Sn vacancy (3−, spin 1/2), 1.66 eV for the P vacancy (3−), 2.32 eV for the P vacancy (4−, spin 1/2), 1.52 eV for the P vacancy (2−, spin 1/2), 0.95 eV for Cd on Sn (−, spin 1/2), 4.17 eV for interstitial P (4−, spin 1/2), 1.05 eV for Si on P (−), 1.06 eV for Sn on P (−), 3.21 eV for interstitial P (3−), 3.46 eV for Cd on P (3−), 1.28 eV for Cd on Si (−, spin 1/2), 1.30 eV for the Cd vacancy (−, spin 1/2), 2.86 eV for Cd on P (2−, spin 1/2), 2.89 eV for interstitial P (2−, spin 1/2), 1.54 eV for the P vacancy (−), 2.06 eV for interstitial P (−) and 2.53 eV for Cd on P (−). Where a defect costs more at a greater charge, by these energies it never takes that charge with the Fermi level in the gap. Cd on Sn (2−) has 4 P at 2.54 Å, where Sn had 4 P at 2.52 Å.", "Cd on P (5+) and Cd on P (4+) are left out, since each doesn't hold that charge here, and takes electrons from the valence band or from distant atoms. Sn on Si (−) is left out, since it doesn't hold that charge here, and gives electrons to the conduction band or to distant atoms. Whether a defect holds a charge was tested only in PBEsol or r²SCAN, so a state that is left out might be held with the Fermi level between r²SCAN's band edge and HSE06's. A hole or an electron in a wide orbital that is made of a band's own states is taken to move with that band's edge from r²SCAN to HSE06. The formation energies above include that change, which is 0.11 eV for interstitial Cd (+, spin 1/2), 0.54 eV for Cd on P (3+), 0.27 eV for the Cd vacancy (−, spin 1/2), 0.11 eV for interstitial P (4−, spin 1/2), 0.23 eV for Cd on P (3−), 0.11 eV for Cd on P (2−, spin 1/2), 0.27 eV for Cd on Si (−, spin 1/2) and 0.27 eV for Cd on Sn (−, spin 1/2)."]}, "run_times": {"this_property": ["Our DFT code, r²SCAN single point (8 atoms, 4×4×4 k-mesh): 9 s on 4 vCPUs (AMD EPYC).", "Our DFT code, HSE06 single point with band energies (8 atoms, 4×4×4 k-mesh, bands at 2 k-points): 47 s on 16 vCPUs (AMD EPYC).", "Our DFT code, r²SCAN single point with band energies (8 atoms, 5×5×5 k-mesh, bands at 4 k-points): 9 s on 4 vCPUs (AMD EPYC).", "Our DFT code, r²SCAN DFPT Γ-point phonons, permittivity and Born charges with their ground state (8 atoms, 75 k-points, 7×7×7 k-mesh for the density and further k-points of its own for the field's response): 45 s on 16 vCPUs (AMD EPYC).", "pydefect, finite-size charge corrections, 152 runs: 2 to 4 s each on 4 vCPUs, summing to 6.9 min.", "Its runs, timed or not, include those on the perfect crystal, and any on an element, but not those behind its hull of competing phases."]}}